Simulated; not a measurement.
{"formula": "CaMnOsP2", "space_group": "I-4m2", "property": "relaxed structure and formation energy", "method": {"name": "r²SCAN", "program": "dft", "known_error": "On magnetic metals in our tests, it missed measured formation enthalpies by 0.08 eV per atom and volumes by 2% on average. Its competing phases and elements may have used any of our builds. Put on one zero, their energies agreed within 0.13 meV per atom in nine of ten, but about one magnetic run in fifty ended in another state."}, "notes": ["A learned potential took the relaxation's first steps, and DFT finished it. No distortion of lower symmetry was looked for, except any that an order of spins or orbitals brings, so the crystal may be unstable against one.", "The values with spin–orbit coupling rest on a further run, with no atom moved and the spins started along c. All the others leave it out.", "The hull is built from a list of measured and predicted phases of these elements, in the same method. Most of those were relaxed by a learned potential and then loosely by DFT, which in a few left the potential's cell as it was.", "In our tests the cohesive energies of 22 transition metals missed by 0.4 eV per atom on average, and a compound carries its elements' errors in proportion.", "The states at the Fermi level are averaged over about 0.1 eV.", "Our list of phases has no other structure of this formula, so none was compared.", "r²SCAN can give a metal moments that are too large, or that the real one lacks, and can choose the wrong order."], "structure": {"cell": {"a": 3.949, "c": 10.101}, "sites": [["Ca", "2a", 0, 0, 0], ["Mn", "2c", 0, 0.5, 0.25], ["Os", "2d", 0, 0.5, 0.75], ["P", "4e", 0, 0, 0.3773]], "relaxed_in": "r²SCAN", "before_relaxation": {"source": "a calculated one from the Open Quantum Materials Database", "space_group": "I-4m2", "cell": {"a": 3.988, "c": 9.868}, "sites": [["Ca", "2a", 0, 0, 0], ["Mn", "2c", 0, 0.5, 0.25], ["Os", "2d", 0, 0.5, 0.75], ["P", "4e", 0, 0, 0.3676]]}}, "values": {"formation_energy_eV_per_atom": -0.775, "energy_above_hull_meV_per_atom": 88, "cohesive_energy_eV_per_atom": 4.82, "band_gap_eV": 0.0, "states_at_fermi_level_per_eV_per_atom": 0.41, "unenhanced_sommerfeld_coefficient_mJ_per_K2_per_mol_of_atoms": 0.96, "density_g_per_cm3": 7.32, "volume_Å3_per_atom": 15.76, "magnetic_order": "antiferromagnetic", "kind_of_order_is_decided_in_this_method": true, "net_moment_μB_per_formula_unit": 0.0, "formation_energy_with_spin_orbit_eV_per_atom": -0.766, "band_gap_with_spin_orbit_eV": 0.0, "states_at_fermi_level_with_spin_orbit_per_eV_per_atom": 0.4, "dimensions_of_bonding": 3, "is_polar": false, "nearest_neighbours_Å": {"Mn–P": 2.36, "Os–P": 2.36, "Ca–P": 3.06}, "neighbours": {"Ca": "8 P at 3.06 Å", "Mn": "4 P at 2.36 Å and 4 Os at 2.79 Å [MnP₄ tetrahedron, angles 107 to 114°]", "Os": "4 P at 2.36 Å and 4 Mn at 2.79 Å [OsP₄ tetrahedron, angles 107 to 114°]", "P": "2 Mn at 2.36 Å, 2 Os at 2.36 Å, 1 P at 2.48 Å and 4 Ca at 3.06 Å"}, "shortest_distances_of_other_pairs_Å": {"Ca–Mn": 3.21, "Ca–Os": 3.21, "Ca–Ca": 3.95, "Mn–Mn": 3.95, "Os–Os": 3.95}, "lowest_mixture_of_other_formulas": [{"formula": "CaMn2P2", "space_group": "P-3m1", "share_of_atoms": 0.5, "formation_energy_eV_per_atom": -0.989, "structure_is_from": "the Materials Project"}, {"formula": "CaOs2P2", "space_group": "I4/mmm", "share_of_atoms": 0.5, "formation_energy_eV_per_atom": -0.738, "structure_is_by_analogy": true}], "energy_above_that_mixture_meV_per_atom": 88}, "notes_on_the_results": {"notes": ["Through its 8 P, Ca shares faces with 4 Ca, edges with 4 Ca, 4 Mn and 4 Os, and corners with 8 Mn and 8 Os. Through its 4 P, Mn shares edges with 4 Ca and 4 Os, and corners with 8 Ca and 4 Mn (Mn–P–Mn 114°). Through its 4 P, Os shares edges with 4 Ca and 4 Mn, and corners with 8 Ca and 4 Os (Os–P–Os 114°).", "The formation energy is relative to fcc Ca, antiferromagnetic δ-Mn (lower in r²SCAN than its usual form), hcp Os and black P (measured enthalpies usually start from red P or else from white P, which lies higher)."]}, "run_times": {"relaxation_and_ground_state": ["The learned potential PET-OMat, first guess at the structure, which DFT may not use (5 atoms): 9 s on 4 vCPUs (AMD EPYC).", "r²SCAN single point, 13 runs: from 8 s (5 atoms, 400 k-points, light settings) to 48 s (10 atoms, 200 k-points, spin-polarised, light settings) on 4 vCPUs (Intel Xeon), summing to 5.0 min.", "r²SCAN single point, 4 runs (10 atoms, spin-polarised): from 13 s (288 k-points, light settings) to 68 s (675 k-points) on 16 vCPUs (Intel Xeon), summing to 1.9 min.", "r²SCAN relaxation, 2 runs (5 atoms, 512 k-points): 22 s (6 steps) and 70 s (spin-polarised, 8 steps) on 4 vCPUs (Intel Xeon).", "r²SCAN relaxation, 2 runs (10 atoms, spin-polarised): 16 s (240 k-points, 5 steps) and 22 s (256 k-points, 6 steps) on 16 vCPUs (Intel Xeon).", "r²SCAN single point with band energies (10 atoms, 675 k-points, bands at 432 k-points, spin-polarised): 61 s on 16 vCPUs (Intel Xeon).", "r²SCAN single point with density of states (10 atoms, 144 k-points, 1,152-point k-mesh for the density of states, spin-polarised): 19 s on 16 vCPUs (Intel Xeon).", "r²SCAN+SOC single point with density of states (10 atoms, 144 k-points, 1,152-point k-mesh for the density of states): 64 s on 16 vCPUs (Intel Xeon).", "Together these used 1.8 vCPU-hours."]}}